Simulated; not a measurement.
{"formula": "Sr7Mn4O12", "space_group": "P2_1/c", "property": "infrared spectrum", "method": {"name": "r²SCAN+U (U = 1.7 eV on Mn), from the harmonic vibrations at Γ and the Born charges, with those charges from Berry phases, and with the electronic permittivity in HSE06", "program": "dft", "known_error": "In our tests of r²SCAN on 200 measured infrared and Raman lines of 41 crystals, half of the frequencies were within 1.6% and nine in ten within 7%, soft ones worst, but no intensity was compared with a measurement; none of those tests was on a magnet."}, "notes": ["In our tests HSE06's electronic permittivity was 5% below the measured one in MnO, and 7 to 25% below PBEsol+U's in four oxides.", "By symmetry, the optical modes are 33Ag + 33Bg, seen in Raman spectra alone; and 35Au + 34Bu, seen in infrared spectra alone.", "Only a few kinds of bond are examined in naming a mode's motion, so it may also stretch others.", "The lines are at their harmonic, transverse frequencies. Stability away from Γ wasn't calculated. Intensities are areas, averaged over directions and for a mole of the formula as it's written. A relative one has the largest as 100, and is null where symmetry forbids the line. Brackets give the direction of the field that is absorbed. Only the main shares of the kinetic energy are given.", "The remaining notes are on the crystal's structure and ground state.", "In our tests on oxides, the gap in r²SCAN with a U missed measured ones by 0.5 eV on average, and was about as often too wide as too narrow.", "r²SCAN+U can choose the wrong magnetic order, or give one to a crystal that really has none."], "values": {"infrared_active_lines": 69, "strongest_line_cm-1": 490, "its_intensity_km_per_mol": 1721, "total_intensity_km_per_mol": 14258, "highest_polar_longitudinal_frequency_cm-1": 702, "lines": [{"frequency_cm-1": 73, "symmetry": "Au (∥ b)", "relative_intensity": 3, "raman_active": false, "kinetic_energy": "Sr 83%"}, {"frequency_cm-1": 74, "symmetry": "Bu (⊥ b)", "relative_intensity": 0, "raman_active": false, "kinetic_energy": "Sr 51%, O 35%"}, {"frequency_cm-1": 74, "symmetry": "Ag", "relative_intensity": null, "raman_active": true, "kinetic_energy": "Sr 62%, Mn 28%"}, {"frequency_cm-1": 84, "symmetry": "Bg", "relative_intensity": null, "raman_active": true, "kinetic_energy": "Sr 71%, Mn 20%"}, {"frequency_cm-1": 87, "symmetry": "Ag", "relative_intensity": null, "raman_active": true, "kinetic_energy": "Sr 48%, Mn 27%, O 25%"}, {"frequency_cm-1": 88, "symmetry": "Au (∥ b)", "relative_intensity": 0, "raman_active": false, "kinetic_energy": "Sr 78%"}, {"frequency_cm-1": 89, "symmetry": "Bu (⊥ b)", "relative_intensity": 0, "raman_active": false, "kinetic_energy": "Sr 87%"}, {"frequency_cm-1": 91, "symmetry": "Au (∥ b)", "relative_intensity": 0, "raman_active": false, "kinetic_energy": "Sr 90%"}, {"frequency_cm-1": 93, "symmetry": "Ag", "relative_intensity": null, "raman_active": true, "kinetic_energy": "Sr 56%, Mn 27%, O 18%"}, {"frequency_cm-1": 99, "symmetry": "Au (∥ b)", "relative_intensity": 2, "raman_active": false, "kinetic_energy": "Sr 88%"}, {"frequency_cm-1": 104, "symmetry": "Bu (⊥ b)", "relative_intensity": 2, "raman_active": false, "kinetic_energy": "Sr 85%"}, {"frequency_cm-1": 106, "symmetry": "Ag", "relative_intensity": null, "raman_active": true, "kinetic_energy": "Sr 90%"}, {"frequency_cm-1": 108, "symmetry": "Ag", "relative_intensity": null, "raman_active": true, "kinetic_energy": "Sr 82%"}, {"frequency_cm-1": 110, "symmetry": "Bg", "relative_intensity": null, "raman_active": true, "kinetic_energy": "Sr 90%"}, {"frequency_cm-1": 110, "symmetry": "Bu (⊥ b)", "relative_intensity": 2, "raman_active": false, "kinetic_energy": "Sr 89%"}, {"frequency_cm-1": 110, "symmetry": "Au (∥ b)", "relative_intensity": 6, "raman_active": false, "kinetic_energy": "Sr 61%, Mn 24%, O 15%"}, {"frequency_cm-1": 111, "symmetry": "Bu (⊥ b)", "relative_intensity": 5, "raman_active": false, "kinetic_energy": "Sr 85%"}, {"frequency_cm-1": 113, "symmetry": "Bg", "relative_intensity": null, "raman_active": true, "kinetic_energy": "Sr 85%"}, {"frequency_cm-1": 116, "symmetry": "Bg", "relative_intensity": null, "raman_active": true, "kinetic_energy": "O 45%, Mn 28%, Sr 28%", "motion": "turns Mn₂O₆ groups"}, {"frequency_cm-1": 117, "symmetry": "Au (∥ b)", "relative_intensity": 0, "raman_active": false, "kinetic_energy": "Sr 90%"}, {"frequency_cm-1": 118, "symmetry": "Bu (⊥ b)", "relative_intensity": 6, "raman_active": false, "kinetic_energy": "Sr 86%"}, {"frequency_cm-1": 125, "symmetry": "Au (∥ b)", "relative_intensity": 8, "raman_active": false, "kinetic_energy": "Sr 61%, Mn 22%, O 17%"}, {"frequency_cm-1": 126, "symmetry": "Bg", "relative_intensity": null, "raman_active": true, "kinetic_energy": "Sr 87%"}, {"frequency_cm-1": 128, "symmetry": "Ag", "relative_intensity": null, "raman_active": true, "kinetic_energy": "Sr 77%"}, {"frequency_cm-1": 129, "symmetry": "Bg", "relative_intensity": null, "raman_active": true, "kinetic_energy": "Sr 92%"}, {"frequency_cm-1": 132, "symmetry": "Au (∥ b)", "relative_intensity": 0, "raman_active": false, "kinetic_energy": "Sr 87%"}, {"frequency_cm-1": 137, "symmetry": "Ag", "relative_intensity": null, "raman_active": true, "kinetic_energy": "Sr 66%, Mn 19%, O 16%"}, {"frequency_cm-1": 139, "symmetry": "Bg", "relative_intensity": null, "raman_active": true, "kinetic_energy": "Sr 77%"}, {"frequency_cm-1": 140, "symmetry": "Au (∥ b)", "relative_intensity": 3, "raman_active": false, "kinetic_energy": "Sr 58%, O 22%, Mn 20%"}, {"frequency_cm-1": 141, "symmetry": "Bu (⊥ b)", "relative_intensity": 0, "raman_active": false, "kinetic_energy": "Sr 73%, Mn 16%"}, {"frequency_cm-1": 147, "symmetry": "Bg", "relative_intensity": null, "raman_active": true, "kinetic_energy": "O 44%, Sr 40%, Mn 17%"}, {"frequency_cm-1": 148, "symmetry": "Ag", "relative_intensity": null, "raman_active": true, "kinetic_energy": "Sr 55%, Mn 31%"}, {"frequency_cm-1": 151, "symmetry": "Bu (⊥ b)", "relative_intensity": 4, "raman_active": false, "kinetic_energy": "Sr 76%"}, {"frequency_cm-1": 153, "symmetry": "Bg", "relative_intensity": null, "raman_active": true, "kinetic_energy": "Mn 49%, Sr 34%, O 17%"}, {"frequency_cm-1": 154, "symmetry": "Au (∥ b)", "relative_intensity": 0, "raman_active": false, "kinetic_energy": "Sr 79%"}, {"frequency_cm-1": 156, "symmetry": "Bu (⊥ b)", "relative_intensity": 0, "raman_active": false, "kinetic_energy": "Sr 88%"}, {"frequency_cm-1": 158, "symmetry": "Au (∥ b)", "relative_intensity": 6, "raman_active": false, "kinetic_energy": "Sr 54%, Mn 26%, O 20%"}, {"frequency_cm-1": 159, "symmetry": "Bg", "relative_intensity": null, "raman_active": true, "kinetic_energy": "Sr 62%, Mn 26%"}, {"frequency_cm-1": 165, "symmetry": "Bu (⊥ b)", "relative_intensity": 5, "raman_active": false, "kinetic_energy": "O 38%, Mn 37%, Sr 25%"}, {"frequency_cm-1": 165, "symmetry": "Ag", "relative_intensity": null, "raman_active": true, "kinetic_energy": "Sr 73%, Mn 21%"}, {"frequency_cm-1": 169, "symmetry": "Au (∥ b)", "relative_intensity": 2, "raman_active": false, "kinetic_energy": "Sr 54%, Mn 24%, O 22%"}, {"frequency_cm-1": 171, "symmetry": "Ag", "relative_intensity": null, "raman_active": true, "kinetic_energy": "Sr 70%, Mn 18%"}, {"frequency_cm-1": 176, "symmetry": "Au (∥ b)", "relative_intensity": 7, "raman_active": false, "kinetic_energy": "Sr 43%, O 29%, Mn 28%"}, {"frequency_cm-1": 178, "symmetry": "Bg", "relative_intensity": null, "raman_active": true, "kinetic_energy": "Sr 51%, Mn 36%"}, {"frequency_cm-1": 179, "symmetry": "Ag", "relative_intensity": null, "raman_active": true, "kinetic_energy": "Sr 55%, O 24%, Mn 21%"}, {"frequency_cm-1": 180, "symmetry": "Bu (⊥ b)", "relative_intensity": 4, "raman_active": false, "kinetic_energy": "Sr 63%, Mn 20%, O 17%"}, {"frequency_cm-1": 180, "symmetry": "Bu (⊥ b)", "relative_intensity": 22, "raman_active": false, "kinetic_energy": "Sr 50%, Mn 35%"}, {"frequency_cm-1": 181, "symmetry": "Bg", "relative_intensity": null, "raman_active": true, "kinetic_energy": "O 44%, Sr 29%, Mn 27%"}, {"frequency_cm-1": 182, "symmetry": "Au (∥ b)", "relative_intensity": 11, "raman_active": false, "kinetic_energy": "Sr 59%, O 26%, Mn 15%"}, {"frequency_cm-1": 183, "symmetry": "Bg", "relative_intensity": null, "raman_active": true, "kinetic_energy": "Sr 55%, Mn 35%"}, {"frequency_cm-1": 186, "symmetry": "Ag", "relative_intensity": null, "raman_active": true, "kinetic_energy": "Sr 50%, O 34%, Mn 16%"}, {"frequency_cm-1": 191, "symmetry": "Au (∥ b)", "relative_intensity": 14, "raman_active": false, "kinetic_energy": "O 51%, Sr 34%, Mn 16%"}, {"frequency_cm-1": 192, "symmetry": "Bu (⊥ b)", "relative_intensity": 3, "raman_active": false, "kinetic_energy": "Sr 70%, O 18%"}, {"frequency_cm-1": 196, "symmetry": "Bu (⊥ b)", "relative_intensity": 21, "raman_active": false, "kinetic_energy": "Sr 47%, O 40%"}, {"frequency_cm-1": 199, "symmetry": "Ag", "relative_intensity": null, "raman_active": true, "kinetic_energy": "O 47%, Mn 30%, Sr 23%"}, {"frequency_cm-1": 202, "symmetry": "Ag", "relative_intensity": null, "raman_active": true, "kinetic_energy": "O 83%", "motion": "bends Mn₂O₆ groups"}, {"frequency_cm-1": 211, "symmetry": "Bg", "relative_intensity": null, "raman_active": true, "kinetic_energy": "Mn 51%, O 25%, Sr 24%"}, {"frequency_cm-1": 213, "symmetry": "Au (∥ b)", "relative_intensity": 14, "raman_active": false, "kinetic_energy": "Mn 56%, Sr 25%, O 19%"}, {"frequency_cm-1": 213, "symmetry": "Ag", "relative_intensity": null, "raman_active": true, "kinetic_energy": "Sr 52%, Mn 25%, O 23%"}, {"frequency_cm-1": 215, "symmetry": "Bu (⊥ b)", "relative_intensity": 37, "raman_active": false, "kinetic_energy": "Sr 49%, Mn 29%, O 22%"}, {"frequency_cm-1": 221, "symmetry": "Au (∥ b)", "relative_intensity": 8, "raman_active": false, "kinetic_energy": "O 35%, Sr 34%, Mn 30%"}, {"frequency_cm-1": 224, "symmetry": "Bg", "relative_intensity": null, "raman_active": true, "kinetic_energy": "O 42%, Sr 33%, Mn 25%"}, {"frequency_cm-1": 226, "symmetry": "Bu (⊥ b)", "relative_intensity": 7, "raman_active": false, "kinetic_energy": "O 73%, Mn 19%", "motion": "bends Mn₂O₆ groups"}, {"frequency_cm-1": 231, "symmetry": "Au (∥ b)", "relative_intensity": 0, "raman_active": false, "kinetic_energy": "O 68%, Sr 17%, Mn 16%", "motion": "bends Mn₂O₆ groups"}, {"frequency_cm-1": 234, "symmetry": "Ag", "relative_intensity": null, "raman_active": true, "kinetic_energy": "O 57%, Mn 27%, Sr 16%"}, {"frequency_cm-1": 238, "symmetry": "Bg", "relative_intensity": null, "raman_active": true, "kinetic_energy": "O 89%", "motion": "bends Mn₂O₆ groups"}, {"frequency_cm-1": 240, "symmetry": "Bu (⊥ b)", "relative_intensity": 10, "raman_active": false, "kinetic_energy": "O 71%, Sr 18%"}, {"frequency_cm-1": 244, "symmetry": "Bu (⊥ b)", "relative_intensity": 12, "raman_active": false, "kinetic_energy": "Mn 46%, O 45%"}, {"frequency_cm-1": 250, "symmetry": "Au (∥ b)", "relative_intensity": 0, "raman_active": false, "kinetic_energy": "O 78%, Mn 15%"}, {"frequency_cm-1": 253, "symmetry": "Ag", "relative_intensity": null, "raman_active": true, "kinetic_energy": "O 81%, Mn 16%"}, {"frequency_cm-1": 262, "symmetry": "Bg", "relative_intensity": null, "raman_active": true, "kinetic_energy": "O 70%, Mn 24%"}, {"frequency_cm-1": 268, "symmetry": "Ag", "relative_intensity": null, "raman_active": true, "kinetic_energy": "O 82%, Mn 16%", "motion": "bends Mn₂O₆ groups"}, {"frequency_cm-1": 269, "symmetry": "Bg", "relative_intensity": null, "raman_active": true, "kinetic_energy": "O 83%", "motion": "bends Mn₂O₆ groups"}, {"frequency_cm-1": 269, "symmetry": "Au (∥ b)", "relative_intensity": 15, "raman_active": false, "kinetic_energy": "O 83%", "motion": "bends Mn₂O₆ groups"}, {"frequency_cm-1": 273, "symmetry": "Bu (⊥ b)", "relative_intensity": 5, "raman_active": false, "kinetic_energy": "O 87%", "motion": "bends Mn₂O₆ groups"}, {"frequency_cm-1": 276, "symmetry": "Ag", "relative_intensity": null, "raman_active": true, "kinetic_energy": "O 91%", "motion": "bends Mn₂O₆ groups"}, {"frequency_cm-1": 283, "symmetry": "Au (∥ b)", "relative_intensity": 3, "raman_active": false, "kinetic_energy": "O 74%, Mn 20%"}, {"frequency_cm-1": 287, "symmetry": "Bu (⊥ b)", "relative_intensity": 40, "raman_active": false, "kinetic_energy": "O 71%, Mn 24%"}, {"frequency_cm-1": 288, "symmetry": "Bg", "relative_intensity": null, "raman_active": true, "kinetic_energy": "O 87%", "motion": "bends Mn₂O₆ groups"}, {"frequency_cm-1": 291, "symmetry": "Bu (⊥ b)", "relative_intensity": 9, "raman_active": false, "kinetic_energy": "O 59%, Mn 37%", "motion": "bends Mn₂O₆ groups"}, {"frequency_cm-1": 293, "symmetry": "Bu (⊥ b)", "relative_intensity": 2, "raman_active": false, "kinetic_energy": "O 77%, Mn 20%", "motion": "bends Mn₂O₆ groups"}, {"frequency_cm-1": 294, "symmetry": "Ag", "relative_intensity": null, "raman_active": true, "kinetic_energy": "O 73%, Mn 23%", "motion": "bends Mn₂O₆ groups"}, {"frequency_cm-1": 294, "symmetry": "Bg", "relative_intensity": null, "raman_active": true, "kinetic_energy": "O 65%, Mn 31%", "motion": "bends Mn₂O₆ groups"}, {"frequency_cm-1": 297, "symmetry": "Au (∥ b)", "relative_intensity": 0, "raman_active": false, "kinetic_energy": "O 89%", "motion": "bends Mn₂O₆ groups"}, {"frequency_cm-1": 300, "symmetry": "Ag", "relative_intensity": null, "raman_active": true, "kinetic_energy": "O 59%, Mn 39%", "motion": "bends Mn₂O₆ groups"}, {"frequency_cm-1": 304, "symmetry": "Au (∥ b)", "relative_intensity": 0, "raman_active": false, "kinetic_energy": "O 62%, Mn 30%", "motion": "bends Mn₂O₆ groups"}, {"frequency_cm-1": 304, "symmetry": "Bg", "relative_intensity": null, "raman_active": true, "kinetic_energy": "O 75%, Mn 18%", "motion": "bends Mn₂O₆ groups"}, {"frequency_cm-1": 319, "symmetry": "Bu (⊥ b)", "relative_intensity": 18, "raman_active": false, "kinetic_energy": "O 88%", "motion": "bends Mn₂O₆ groups"}, {"frequency_cm-1": 325, "symmetry": "Bg", "relative_intensity": null, "raman_active": true, "kinetic_energy": "O 79%, Mn 18%"}, {"frequency_cm-1": 329, "symmetry": "Ag", "relative_intensity": null, "raman_active": true, "kinetic_energy": "O 90%"}, {"frequency_cm-1": 333, "symmetry": "Au (∥ b)", "relative_intensity": 0, "raman_active": false, "kinetic_energy": "O 87%", "motion": "bends Mn₂O₆ groups"}, {"frequency_cm-1": 338, "symmetry": "Bu (⊥ b)", "relative_intensity": 18, "raman_active": false, "kinetic_energy": "O 85%"}, {"frequency_cm-1": 340, "symmetry": "Ag", "relative_intensity": null, "raman_active": true, "kinetic_energy": "O 76%, Mn 23%", "motion": "bends Mn₂O₆ groups"}, {"frequency_cm-1": 343, "symmetry": "Ag", "relative_intensity": null, "raman_active": true, "kinetic_energy": "O 83%, Mn 17%", "motion": "bends Mn₂O₆ groups"}, {"frequency_cm-1": 343, "symmetry": "Bg", "relative_intensity": null, "raman_active": true, "kinetic_energy": "O 87%", "motion": "bends Mn₂O₆ groups"}, {"frequency_cm-1": 351, "symmetry": "Au (∥ b)", "relative_intensity": 22, "raman_active": false, "kinetic_energy": "O 77%, Mn 22%", "motion": "bends Mn₂O₆ groups"}, {"frequency_cm-1": 364, "symmetry": "Au (∥ b)", "relative_intensity": 3, "raman_active": false, "kinetic_energy": "O 84%", "motion": "bends Mn₂O₆ groups"}, {"frequency_cm-1": 369, "symmetry": "Bu (⊥ b)", "relative_intensity": 44, "raman_active": false, "kinetic_energy": "O 89%", "motion": "bends Mn₂O₆ groups"}, {"frequency_cm-1": 397, "symmetry": "Bg", "relative_intensity": null, "raman_active": true, "kinetic_energy": "O 90%", "motion": "bends Mn₂O₆ groups"}, {"frequency_cm-1": 398, "symmetry": "Bu (⊥ b)", "relative_intensity": 17, "raman_active": false, "kinetic_energy": "O 92%", "motion": "bends Mn₂O₆ groups"}, {"frequency_cm-1": 399, "symmetry": "Bg", "relative_intensity": null, "raman_active": true, "kinetic_energy": "O 86%", "motion": "bends Mn₂O₆ groups"}, {"frequency_cm-1": 403, "symmetry": "Bu (⊥ b)", "relative_intensity": 29, "raman_active": false, "kinetic_energy": "O 84%, Mn 15%", "motion": "bends Mn₂O₆ groups"}, {"frequency_cm-1": 407, "symmetry": "Ag", "relative_intensity": null, "raman_active": true, "kinetic_energy": "O 87%", "motion": "bends Mn₂O₆ groups"}, {"frequency_cm-1": 409, "symmetry": "Au (∥ b)", "relative_intensity": 0, "raman_active": false, "kinetic_energy": "O 96%", "motion": "bends Mn₂O₆ groups"}, {"frequency_cm-1": 422, "symmetry": "Ag", "relative_intensity": null, "raman_active": true, "kinetic_energy": "O 95%", "motion": "bends Mn₂O₆ groups"}, {"frequency_cm-1": 423, "symmetry": "Au (∥ b)", "relative_intensity": 4, "raman_active": false, "kinetic_energy": "O 79%, Mn 20%"}, {"frequency_cm-1": 436, "symmetry": "Ag", "relative_intensity": null, "raman_active": true, "kinetic_energy": "O 81%, Mn 18%", "motion": "stretches Mn–O"}, {"frequency_cm-1": 442, "symmetry": "Au (∥ b)", "relative_intensity": 0, "raman_active": false, "kinetic_energy": "O 97%", "motion": "bends Mn₂O₆ groups"}, {"frequency_cm-1": 446, "symmetry": "Bu (⊥ b)", "relative_intensity": 9, "raman_active": false, "kinetic_energy": "O 96%", "motion": "bends Mn₂O₆ groups"}, {"frequency_cm-1": 447, "symmetry": "Ag", "relative_intensity": null, "raman_active": true, "kinetic_energy": "O 86%", "motion": "stretches Mn–O"}, {"frequency_cm-1": 449, "symmetry": "Bg", "relative_intensity": null, "raman_active": true, "kinetic_energy": "O 93%", "motion": "bends Mn₂O₆ groups"}, {"frequency_cm-1": 452, "symmetry": "Au (∥ b)", "relative_intensity": 13, "raman_active": false, "kinetic_energy": "O 75%, Mn 24%", "motion": "stretches Mn–O"}, {"frequency_cm-1": 467, "symmetry": "Bg", "relative_intensity": null, "raman_active": true, "kinetic_energy": "O 93%", "motion": "stretches Mn–O"}, {"frequency_cm-1": 485, "symmetry": "Bu (⊥ b)", "relative_intensity": 12, "raman_active": false, "kinetic_energy": "O 92%", "motion": "stretches Mn–O"}, {"frequency_cm-1": 490, "symmetry": "Bu (⊥ b)", "relative_intensity": 100, "raman_active": false, "kinetic_energy": "O 73%, Mn 27%", "motion": "stretches Mn–O"}, {"frequency_cm-1": 501, "symmetry": "Bg", "relative_intensity": null, "raman_active": true, "kinetic_energy": "O 89%", "motion": "stretches Mn–O"}, {"frequency_cm-1": 507, "symmetry": "Au (∥ b)", "relative_intensity": 8, "raman_active": false, "kinetic_energy": "O 83%, Mn 16%", "motion": "stretches Mn–O"}, {"frequency_cm-1": 514, "symmetry": "Bu (⊥ b)", "relative_intensity": 0, "raman_active": false, "kinetic_energy": "O 87%", "motion": "stretches Mn–O"}, {"frequency_cm-1": 515, "symmetry": "Bg", "relative_intensity": null, "raman_active": true, "kinetic_energy": "O 80%, Mn 19%", "motion": "stretches Mn–O"}, {"frequency_cm-1": 540, "symmetry": "Au (∥ b)", "relative_intensity": 11, "raman_active": false, "kinetic_energy": "O 81%, Mn 19%", "motion": "stretches Mn–O"}, {"frequency_cm-1": 541, "symmetry": "Ag", "relative_intensity": null, "raman_active": true, "kinetic_energy": "O 83%, Mn 16%", "motion": "stretches Mn–O"}, {"frequency_cm-1": 546, "symmetry": "Bg", "relative_intensity": null, "raman_active": true, "kinetic_energy": "O 91%", "motion": "stretches Mn–O"}, {"frequency_cm-1": 546, "symmetry": "Au (∥ b)", "relative_intensity": 74, "raman_active": false, "kinetic_energy": "O 81%, Mn 18%", "motion": "stretches Mn–O"}, {"frequency_cm-1": 549, "symmetry": "Ag", "relative_intensity": null, "raman_active": true, "kinetic_energy": "O 81%, Mn 19%", "motion": "stretches Mn–O antisymmetrically"}, {"frequency_cm-1": 553, "symmetry": "Ag", "relative_intensity": null, "raman_active": true, "kinetic_energy": "O 88%", "motion": "stretches Mn–O symmetrically"}, {"frequency_cm-1": 573, "symmetry": "Bu (⊥ b)", "relative_intensity": 64, "raman_active": false, "kinetic_energy": "O 77%, Mn 22%", "motion": "stretches Mn–O antisymmetrically"}, {"frequency_cm-1": 591, "symmetry": "Bg", "relative_intensity": null, "raman_active": true, "kinetic_energy": "O 77%, Mn 23%", "motion": "stretches Mn–O"}, {"frequency_cm-1": 598, "symmetry": "Ag", "relative_intensity": null, "raman_active": true, "kinetic_energy": "O 88%", "motion": "stretches Mn–O symmetrically"}, {"frequency_cm-1": 606, "symmetry": "Au (∥ b)", "relative_intensity": 3, "raman_active": false, "kinetic_energy": "O 94%", "motion": "stretches Mn–O symmetrically"}, {"frequency_cm-1": 611, "symmetry": "Bu (⊥ b)", "relative_intensity": 51, "raman_active": false, "kinetic_energy": "O 95%", "motion": "stretches Mn–O symmetrically"}, {"frequency_cm-1": 612, "symmetry": "Bg", "relative_intensity": null, "raman_active": true, "kinetic_energy": "O 92%", "motion": "stretches Mn–O symmetrically"}, {"frequency_cm-1": 625, "symmetry": "Au (∥ b)", "relative_intensity": 4, "raman_active": false, "kinetic_energy": "O 81%, Mn 19%", "motion": "stretches Mn–O"}, {"frequency_cm-1": 634, "symmetry": "Bu (⊥ b)", "relative_intensity": 18, "raman_active": false, "kinetic_energy": "O 80%, Mn 19%", "motion": "stretches Mn–O"}, {"frequency_cm-1": 639, "symmetry": "Bg", "relative_intensity": null, "raman_active": true, "kinetic_energy": "O 81%, Mn 19%", "motion": "stretches Mn–O"}, {"frequency_cm-1": 644, "symmetry": "Ag", "relative_intensity": null, "raman_active": true, "kinetic_energy": "O 87%", "motion": "stretches Mn–O"}]}, "structure": {"cell": {"a": 6.957, "b": 9.649, "c": 10.038, "beta": 93.45}, "sites": [["Sr", "2a", 0, 0, 0], ["Sr", "4e", 0.1646, 0.1498, 0.2894], ["Sr", "4e", 0.3529, 0.0105, 0.6713], ["Sr", "4e", 0.5008, 0.6824, 0.4686], ["Mn", "4e", 0.07, 0.6581, 0.9344], ["Mn", "4e", 0.2631, 0.6753, 0.727], ["O", "4e", 0.0038, 0.6023, 0.738], ["O", "4e", 0.1723, 0.2293, 0.5299], ["O", "4e", 0.1792, 0.6664, 0.3295], ["O", "4e", 0.3245, 0.5772, 0.9272], ["O", "4e", 0.3362, 0.5223, 0.6239], ["O", "4e", 0.4925, 0.2429, 0.2875]], "relaxed_in": "r²SCAN+U (U = 1.7 eV on Mn)", "starting_structure": "a measured one from the Crystallography Open Database"}, "ground_state": {"method": "r²SCAN+U", "program": "dft", "energy_above_hull_meV_per_atom": 31, "magnetic_order": "antiferromagnetic"}, "notes_on_the_results": {"notes": ["The Born charges, as means over directions and each element's atoms, are 2.54 for Sr, 2.19 for Mn and −2.21 for O. A line's dipole needn't follow from the mean Born charges, since their principal values run from 1.89 to 3.25 for Sr, from 1.02 to 3.49 for Mn and from −3.30 to −1.52 for O."]}, "run_times": {"this_property": ["r²SCAN+U finite-difference Γ-point phonons with their ground state (46 atoms, 24 k-points, spin-polarised): 51 min on 16 vCPUs (AMD EPYC).", "r²SCAN+U single point with Berry-phase polarisation, 70 runs (46 atoms, 45 k-points, spin-polarised): 42 s to 1.9 min each on 16 vCPUs, summing to 88 min.", "HSE06 single point (46 atoms, 12 k-points, spin-polarised): 26 min on 16 vCPUs (AMD EPYC).", "HSE06 DFPT permittivity and Born charges with their ground state (46 atoms, 12 k-points, further k-points of its own for the field's response, spin-polarised): 30 min on 32 vCPUs (Intel Xeon).", "Together these used 60 vCPU-hours."]}}